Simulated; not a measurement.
{"material": "amorphous SiO₂/largely crystalline HfO₂ with an oxide layer of 75% Rb and 25% Nb", "family": "dipole layers between amorphous silica and largely crystalline hafnia", "design": {"dopant": "Nb", "codopant": "Rb", "share": 75}, "added_cations_1e14_per_cm2": {"Nb": 1.81, "Rb": 5.44}, "method": "Learned potentials made this structure. NEP89 quenched the two films, and PET-MAD relaxed them, and then, with every mass set to 25 u, melted the middle of the stack at 5000 K, held it at 3200 K for 4.5 ps, cooled it to 1400 K in 9 ps and then to 100 K, and relaxed it. r²SCAN at 500 eV (PAW, Γ point, dipole correction) then relaxed it for up to 12 steps, towards 0.12 eV/Å. Atoms tagged 0 stayed where the potentials put them, and those tagged 2 moved as one body. The undoped stacks' and crystalline oxides' values were calculated beforehand in the DFT code, with the same PAW files. A threshold shift is the vacuum step of a blank, which is the same stack with a layer of HfO₂, less this stack's.", "check_against_measurements": "This method missed its check: for six elements, differences between mean shifts were 0.32 V off, where 0.25 was allowed and predicting no change gives 0.44. That supports a large change's direction, and not its size. The other quantities are unchecked. No measured shift was compared for Nb. No measured shift was compared for Rb.", "limits": "There is no silicon channel, gate metal or fixed charge, and the layer was put at the interface by hand. The potentials have no explicit long-range electrostatics. PET-MAD's energies favour large dipoles more than r²SCAN's do, so it probably exaggerates differences between layers. The slab's free faces can set its gap. The melt's height is fixed by an assumed volume for each oxide, which the added thickness mostly repeats.", "note": "This is one small glass. Its step scatters from glass to glass by 0.6 to 1.2 V, depending on the layer, so only the mean of many is a prediction. A state's shares are as the DFT code divides it among the atoms, and another division would give other shares.", "zero_of_the_shifts": "The blank only adds HfO₂ to HfO₂, which should shift nothing, yet its vacuum step lies 0.26 ± 0.05 V from that of the stack with no layer, for an unknown cause. So the zero of these shifts is unsure by about that much, and those from the blank were mostly more negative than the measured ones.", "threshold_shift_of_all_cells_V": {"mean": -1.664, "standard_error": 0.115, "cells": 126, "mean_from_the_stack_with_no_layer": -1.396}, "r2SCAN": {"vacuum_step_hafnia_less_silica_eV": 1.02, "slab_gap_eV": 3.468, "highest_filled_state_shares": {"O": 0.95, "Si": 0.0, "Hf": 0.04, "Rb": 0.0, "Nb": 0.0}, "lowest_empty_state_shares": {"O": 0.66, "Si": 0.25, "Hf": 0.0, "Rb": 0.08, "Nb": 0.0}, "threshold_shift_V": -2.297, "largest_force_left_eV_per_angstrom": 0.355, "dopants": {"Nb": {"effective_coordination_number": 5.22, "oxygen_bond_angstrom": 1.949, "share_of_its_oxygens_on_Si": 0.18, "share_of_its_oxygens_on_Hf": 0.82}, "Rb": {"effective_coordination_number": 5.21, "oxygen_bond_angstrom": 2.9, "share_of_its_oxygens_on_Si": 0.7, "share_of_its_oxygens_on_Hf": 0.42}}, "Si_O_Si_bridges": 44, "oxygens_on_one_Si": 9, "O_O_bonds": 0}, "structure_from_the_learned_potentials": {"cell_angstrom": [10.5, 10.5, 29.0], "elements": "O O O O O O Si O Si Si Si O O O O O Si Si Si O O O O O O Si Si Si O O O Si O O O O Si O O O O Si O O O O Si Si O O Si Si O O Si O O O O O Si Si Si Si O O O Si O O O Si O O Hf O O Hf Hf Hf O O O Hf O O O O Hf O O O Hf O O Hf O O O O Hf O Hf O O Hf O O O O O O Hf Hf Hf O Hf Hf O O O Hf Hf O Hf O O O Hf O Hf O O O O O O O O Hf Hf O O Hf Rb Rb Rb O O O Rb Rb Nb O O Rb O O Nb O", "tags": "0100011001001011101011011001110111101000011011110111000011000001101010102222111211211221221221212221112212222111221111111222111212112121212222111111111111111111", "positions_angstrom": [[2.609, 7.785, 8.05], [7.398, 7.927, 11.822], [5.663, 5.964, 8.267], [4.306, 8.141, 6.102], [8.296, 1.01, 5.938], [4.054, 7.048, 12.338], [8.465, 1.305, 11.526], [8.242, 5.737, 7.262], [5.286, 4.387, 8.201], [10.496, 5.597, 10.805], [10.488, 8.053, 6.216], [6.395, 3.799, 7.191], [3.842, 4.498, 12.188], [2.153, 3.563, 5.482], [5.48, 3.686, 9.668], [0.884, 9.67, 9.418], [2.748, 4.871, 11.043], [8.825, 5.439, 5.775], [1.271, 8.063, 9.108], [3.838, 4.085, 7.539], [4.997, 1.18, 10.028], [0.44, 6.924, 10.023], [0.274, 1.742, 5.772], [7.462, 1.978, 10.384], [6.024, 8.422, 15.157], [6.728, 1.001, 6.268], [0.624, 3.317, 6.016], [2.034, 7.915, 16.566], [7.693, 6.637, 9.611], [9.842, 0.98, 10.692], [6.477, 1.127, 7.896], [5.839, 0.187, 9.041], [1.316, 5.298, 11.764], [6.876, 9.805, 9.89], [5.769, 2.542, 12.272], [6.797, 8.0, 7.286], [0.981, 3.397, 9.139], [1.538, 8.068, 5.698], [9.853, 0.628, 7.966], [2.889, 5.972, 6.026], [6.051, 10.086, 5.845], [3.767, 7.435, 10.761], [1.199, 1.782, 9.198], [4.785, 4.361, 5.122], [3.399, 6.875, 16.703], [2.361, 3.757, 9.927], [4.898, 5.683, 12.715], [0.123, 0.563, 9.368], [9.567, 6.902, 5.478], [10.317, 4.23, 9.919], [6.257, 8.94, 11.147], [7.605, 6.419, 11.221], [9.976, 4.324, 5.446], [4.895, 9.647, 8.166], [7.15, 6.618, 8.079], [6.222, 2.207, 5.285], [2.09, 8.962, 17.856], [3.442, 5.986, 10.09], [7.487, 4.775, 5.012], [0.604, 3.731, 7.57], [3.409, 4.463, 6.005], [5.507, 8.925, 6.848], [6.265, 3.812, 5.571], [5.932, 2.454, 10.664], [5.189, 8.032, 10.288], [0.049, 7.833, 7.867], [8.523, 2.421, 12.705], [2.859, 7.511, 6.466], [9.1, 5.856, 11.64], [9.984, 9.557, 5.867], [5.581, 9.632, 12.395], [9.77, 0.587, 6.359], [8.894, 3.616, 21.973], [1.901, 8.867, 21.98], [7.144, 10.28, 22.459], [3.644, 1.221, 23.988], [5.688, 2.089, 18.047], [5.368, 6.832, 15.947], [1.787, 3.44, 19.891], [5.396, 2.368, 23.561], [8.858, 7.326, 18.345], [7.142, 10.085, 20.391], [3.65, 8.912, 23.939], [0.054, 6.085, 18.581], [7.169, 0.718, 14.701], [1.897, 6.145, 22.171], [7.147, 6.471, 23.983], [8.014, 3.414, 15.174], [7.146, 5.03, 22.457], [1.897, 3.617, 21.976], [8.078, 10.432, 12.212], [5.399, 3.614, 21.974], [3.645, 10.28, 22.462], [7.106, 7.63, 20.104], [8.896, 8.864, 21.977], [7.231, 6.147, 18.727], [0.147, 6.471, 23.985], [5.394, 0.893, 22.173], [7.146, 1.222, 23.983], [5.576, 2.837, 15.295], [6.696, 3.489, 16.834], [0.379, 7.578, 19.83], [8.895, 2.368, 23.558], [3.647, 3.662, 23.933], [8.916, 4.808, 18.282], [1.898, 7.616, 23.563], [1.896, 0.894, 22.172], [0.145, 1.222, 23.986], [3.648, 6.469, 23.984], [0.788, 6.89, 16.868], [7.107, 2.169, 20.193], [3.671, 9.993, 20.352], [0.146, 10.281, 22.461], [3.646, 5.03, 22.457], [8.965, 8.805, 19.812], [8.622, 10.194, 18.368], [5.208, 3.198, 19.843], [3.742, 5.945, 18.677], [7.181, 4.794, 20.259], [2.042, 8.744, 15.226], [0.162, 2.411, 19.476], [5.397, 7.617, 23.559], [1.896, 2.367, 23.561], [0.145, 8.913, 23.936], [5.337, 8.724, 19.807], [3.428, 2.344, 19.657], [5.483, 7.188, 18.167], [8.896, 0.892, 22.171], [1.916, 9.02, 19.859], [5.394, 8.865, 21.974], [7.306, 9.379, 13.828], [0.057, 4.822, 20.337], [5.397, 6.142, 22.168], [3.759, 4.787, 20.36], [7.144, 8.913, 23.933], [8.924, 8.65, 14.399], [7.146, 3.664, 23.935], [1.923, 4.965, 18.475], [0.143, 3.664, 23.932], [0.146, 5.032, 22.458], [8.897, 7.617, 23.562], [8.897, 6.144, 22.171], [0.174, 10.021, 20.335], [8.906, 3.362, 19.742], [2.836, 0.742, 7.099], [10.105, 0.079, 16.19], [9.224, 6.009, 15.08], [6.868, 5.61, 16.597], [5.336, 4.578, 18.298], [5.752, 9.99, 18.31], [3.315, 0.551, 12.18], [4.058, 0.346, 16.435], [6.984, 2.409, 14.01], [6.35, 5.578, 11.861], [5.156, 5.689, 14.284], [0.698, 8.296, 12.922], [8.138, 2.357, 17.882], [3.524, 7.522, 19.821], [7.102, 0.785, 18.774], [2.472, 8.329, 10.5]]}, "structure_after_r2SCAN": {"cell_angstrom": [10.5, 10.5, 29.0], "elements": "O O O O O O Si O Si Si Si O O O O O Si Si Si O O O O O O Si Si Si O O O Si O O O O Si O O O O Si O O O O Si Si O O Si Si O O Si O O O O O Si Si Si Si O O O Si O O O Si O O Hf O O Hf Hf Hf O O O Hf O O O O Hf O O O Hf O O Hf O O O O Hf O Hf O O Hf O O O O O O Hf Hf Hf O Hf Hf O O O Hf Hf O Hf O O O Hf O Hf O O O O O O O O Hf Hf O O Hf Rb Rb Rb O O O Rb Rb Nb O O Rb O O Nb O", "tags": "0100011001001011101011011001110111101000011011110111000011000001101010102222111211211221221221212221112212222111221111111222111212112121212222111111111111111111", "positions_angstrom": [[2.609, 7.785, 8.05], [7.459, 7.94, 11.738], [5.663, 5.964, 8.267], [4.306, 8.141, 6.102], [8.296, 1.01, 5.938], [4.081, 7.112, 12.298], [8.531, 1.406, 11.448], [8.242, 5.737, 7.262], [5.286, 4.387, 8.201], [10.522, 5.574, 10.8], [10.488, 8.053, 6.216], [6.395, 3.799, 7.191], [3.867, 4.55, 12.19], [2.153, 3.563, 5.482], [5.472, 3.682, 9.654], [0.829, 9.653, 9.444], [2.769, 4.872, 11.038], [8.825, 5.439, 5.775], [1.274, 8.061, 9.116], [3.838, 4.085, 7.539], [5.01, 1.163, 10.02], [0.44, 6.905, 10.01], [0.274, 1.742, 5.772], [7.463, 1.986, 10.326], [5.867, 8.757, 14.931], [6.728, 1.001, 6.268], [0.624, 3.317, 6.016], [1.975, 8.302, 16.284], [7.712, 6.607, 9.592], [9.925, 1.153, 10.623], [6.477, 1.127, 7.896], [5.845, 0.184, 9.039], [1.335, 5.279, 11.755], [6.929, 9.782, 9.807], [5.8, 2.583, 12.226], [6.797, 8.0, 7.286], [1.022, 3.382, 9.13], [1.538, 8.068, 5.698], [9.853, 0.628, 7.966], [2.889, 5.972, 6.026], [6.051, 10.086, 5.845], [3.773, 7.453, 10.723], [1.284, 1.768, 9.083], [4.785, 4.361, 5.122], [3.333, 7.276, 16.429], [2.39, 3.753, 9.923], [4.904, 5.746, 12.703], [0.177, 0.593, 9.337], [9.567, 6.902, 5.478], [10.351, 4.205, 9.912], [6.31, 8.923, 11.058], [7.63, 6.412, 11.202], [9.976, 4.324, 5.446], [4.895, 9.647, 8.166], [7.15, 6.618, 8.079], [6.222, 2.207, 5.285], [2.002, 9.358, 17.567], [3.457, 5.987, 10.078], [7.487, 4.775, 5.012], [0.604, 3.731, 7.57], [3.409, 4.463, 6.005], [5.507, 8.925, 6.848], [6.265, 3.812, 5.571], [5.922, 2.432, 10.629], [5.204, 8.03, 10.239], [0.049, 7.833, 7.867], [8.584, 2.543, 12.589], [2.859, 7.511, 6.466], [9.115, 5.832, 11.617], [9.984, 9.557, 5.867], [5.718, 9.71, 12.279], [9.77, 0.587, 6.359], [8.835, 4.022, 21.697], [1.842, 9.273, 21.704], [7.085, 10.687, 22.182], [3.585, 1.627, 23.711], [5.666, 2.534, 17.844], [5.327, 7.167, 15.778], [1.73, 3.867, 19.634], [5.337, 2.774, 23.285], [8.831, 7.752, 18.091], [7.084, 10.483, 20.11], [3.591, 9.318, 23.662], [0.012, 6.492, 18.321], [7.346, 0.912, 14.604], [1.838, 6.552, 21.894], [7.088, 6.878, 23.706], [7.995, 3.729, 14.97], [7.087, 5.437, 22.181], [1.838, 4.024, 21.7], [8.272, 10.491, 12.127], [5.34, 4.02, 21.698], [3.586, 10.686, 22.186], [7.053, 8.036, 19.832], [8.837, 9.271, 21.7], [7.214, 6.568, 18.455], [0.088, 6.878, 23.709], [5.336, 1.3, 21.897], [7.087, 1.628, 23.707], [5.591, 2.999, 15.121], [6.663, 3.886, 16.59], [0.344, 7.961, 19.577], [8.836, 2.775, 23.282], [3.588, 4.069, 23.656], [8.896, 5.221, 18.042], [1.839, 8.023, 23.286], [1.838, 1.301, 21.896], [0.086, 1.629, 23.709], [3.589, 6.876, 23.707], [0.735, 7.28, 16.594], [7.085, 2.55, 19.956], [3.603, 10.406, 20.042], [0.087, 10.688, 22.185], [3.588, 5.437, 22.18], [8.913, 9.222, 19.547], [8.56, 10.604, 18.092], [5.194, 3.662, 19.586], [3.665, 6.34, 18.405], [7.058, 5.163, 19.94], [1.94, 9.114, 14.923], [0.127, 2.817, 19.204], [5.338, 8.024, 23.282], [1.837, 2.774, 23.284], [0.086, 9.319, 23.66], [5.278, 9.132, 19.531], [3.389, 2.801, 19.358], [5.436, 7.588, 17.91], [8.837, 1.298, 21.894], [1.851, 9.392, 19.603], [5.336, 9.272, 21.698], [7.333, 9.574, 13.754], [0.015, 5.224, 20.068], [5.338, 6.549, 21.892], [3.71, 5.216, 20.088], [7.085, 9.32, 23.657], [8.863, 8.688, 14.324], [7.087, 4.071, 23.658], [1.866, 5.357, 18.19], [0.084, 4.07, 23.656], [0.087, 5.438, 22.182], [8.838, 8.024, 23.285], [8.838, 6.55, 21.895], [0.116, 10.42, 20.047], [8.875, 3.75, 19.48], [2.887, 0.732, 7.037], [10.071, 0.23, 15.921], [9.404, 6.102, 14.814], [6.902, 6.003, 16.372], [5.201, 4.984, 17.944], [5.669, 10.431, 18.044], [3.715, 0.22, 13.477], [3.497, 1.222, 17.043], [7.022, 2.591, 13.893], [6.366, 5.61, 11.865], [5.142, 5.819, 14.268], [0.383, 8.897, 12.533], [8.093, 2.782, 17.644], [3.461, 7.93, 19.536], [7.053, 1.192, 18.521], [2.466, 8.316, 10.448]]}, "run_times": ["melt and quench of 2 cells with the learned potential PET-MAD, 64 runs (160 atoms): 2,134 to 6,205 s each on 4 vCPUs (AMD EPYC, Intel Xeon).", "r²SCAN relaxation, 126 runs (160 atoms): 122 to 906 s each on 16 vCPUs (AMD EPYC, Intel Xeon).", "HSE06 single point, 4 runs (160 atoms): 405 to 897 s each on 16 vCPUs (AMD EPYC, Intel Xeon)."]}